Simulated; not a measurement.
{"series": "Core levels of the products of the adsorption of the compounds MF3 on amorphous HfO₂ with 6.7 F per nm²", "what_changes": "the central atom M", "about": "These values are gathered from the members' own records, and the series may have further members that aren't given here. A pair of members is compared in the methods that have both. The methods disagree on it if two put it in opposite orders, each by more than any stated margin, and it's otherwise too close to tell if one is within that margin. Signs are counted likewise. A percentage is null where the mean size is within the margin. Agreement between methods doesn't show that they're right.", "quantities": [{"quantity": "F 1s binding energy from the clean face's vacuum level, in eV", "methods_and_checks": ["Plane-wave PAW DFT in VASP 6.6.1, as the difference of total energies with and without a core hole, corrected on a surface for the hole's periodic images. Each functional takes the same structure, which r²SCAN+rVV10 in our DFT code relaxed, mostly from a learned potential's proposal. Each element's binding energies are tied to one measured line, so the functionals' agreement on their size shows little, and it's their changes between members that test them. The runs have a frozen core, and on our test molecules r²SCAN's 2p shifts of Al, Si, P and S were on average 6 to 7% larger than all-electron PySCF's, by up to 0.6 eV, and some metals' were off by as large a share or more. A small shift whose initial- and final-state parts nearly cancel can be off by a larger one. A member with unlike atoms of an element gives the sort that its note names. Unless the quantity names an element, that atom can be of another element from one member to the next, as the one that binds comes first. Outside metals each face has its own zero, its vacuum level, so a change of binding energy between faces includes that of their potentials, and spectra wouldn't show it as it stands. Members can differ in their site and coverage, and their own records have the known errors."], "members": [{"member": "NF3", "note": "1s of F, bonded to 4 Hf of the surface; its sort is unchecked against measurements", "r²SCAN": 691.27, "HSE06": 691.21, "PBEsol": 691.19}, {"member": "ClF3", "note": "1s of F, bonded to 2 Hf of the surface; its sort is unchecked against measurements", "r²SCAN": 689.99, "HSE06": 689.92, "PBEsol": 689.97}], "agreement": {"margin": 0.1, "all methods": {"on_each_member's_sign": {"agree": 2, "disagree": 0}, "on_each_pair's_order": {"agree": 1, "disagree": 0}}, "HSE06 against r²SCAN": {"on_each_member's_sign": {"agree": 2, "disagree": 0}, "on_each_pair's_order": {"agree": 1, "disagree": 0}, "mean_difference": -0.065, "mean_absolute_difference_as_percent_of_the_mean_size": 0.0, "mean_absolute_difference_in_changes_between_members_as_percent_of_their_mean_size": 0.8}, "PBEsol against r²SCAN": {"on_each_member's_sign": {"agree": 2, "disagree": 0}, "on_each_pair's_order": {"agree": 1, "disagree": 0}, "mean_difference": -0.05, "mean_absolute_difference_as_percent_of_the_mean_size": 0.0, "mean_absolute_difference_in_changes_between_members_as_percent_of_their_mean_size": 4.7}}}, {"quantity": "shift of the named atom's line from the free molecule's, in eV", "methods_and_checks": ["Plane-wave PAW DFT in VASP 6.6.1, as the difference of total energies with and without a core hole, corrected on a surface for the hole's periodic images. Each functional takes the same structure, which r²SCAN+rVV10 in our DFT code relaxed, mostly from a learned potential's proposal. Each element's binding energies are tied to one measured line, so the functionals' agreement on their size shows little, and it's their changes between members that test them. The runs have a frozen core, and on our test molecules r²SCAN's 2p shifts of Al, Si, P and S were on average 6 to 7% larger than all-electron PySCF's, by up to 0.6 eV, and some metals' were off by as large a share or more. A small shift whose initial- and final-state parts nearly cancel can be off by a larger one. A member with unlike atoms of an element gives the sort that its note names. Unless the quantity names an element, that atom can be of another element from one member to the next, as the one that binds comes first. Outside metals each face has its own zero, its vacuum level, so a change of binding energy between faces includes that of their potentials, and spectra wouldn't show it as it stands. Members can differ in their site and coverage, and their own records have the known errors."], "members": [{"member": "NF3", "note": "1s of F, bonded to 4 Hf of the surface; counted from free NF3's F bonded to N; its sort is unchecked against measurements", "r²SCAN": -3.52, "HSE06": -3.64, "PBEsol": -3.59}, {"member": "ClF3", "note": "1s of F, bonded to 2 Hf of the surface; counted from free ClF3's F bonded to Cl (the mean of 3 such atoms, at 693.16 eV in r²SCAN, which lie from 692.35 to 694.77); its sort is unchecked against measurements", "r²SCAN": -3.17, "HSE06": -3.2, "PBEsol": -3.2}], "agreement": {"margin": 0.1, "all methods": {"on_each_member's_sign": {"agree": 2, "disagree": 0}, "on_each_pair's_order": {"agree": 1, "disagree": 0}}, "HSE06 against r²SCAN": {"on_each_member's_sign": {"agree": 2, "disagree": 0}, "on_each_pair's_order": {"agree": 1, "disagree": 0}, "mean_difference": -0.075, "mean_absolute_difference_as_percent_of_the_mean_size": 2.2, "mean_absolute_difference_in_changes_between_members_as_percent_of_their_mean_size": 25.7}, "PBEsol against r²SCAN": {"on_each_member's_sign": {"agree": 2, "disagree": 0}, "on_each_pair's_order": {"agree": 1, "disagree": 0}, "mean_difference": -0.05, "mean_absolute_difference_as_percent_of_the_mean_size": 1.5, "mean_absolute_difference_in_changes_between_members_as_percent_of_their_mean_size": 11.4}}}, {"quantity": "shift from the substrate's own line, of a surface atom that the species has changed, in eV", "methods_and_checks": ["Plane-wave PAW DFT in VASP 6.6.1, as the difference of total energies with and without a core hole, corrected on a surface for the hole's periodic images. Each functional takes the same structure, which r²SCAN+rVV10 in our DFT code relaxed, mostly from a learned potential's proposal. Each element's binding energies are tied to one measured line, so the functionals' agreement on their size shows little, and it's their changes between members that test them. The runs have a frozen core, and on our test molecules r²SCAN's 2p shifts of Al, Si, P and S were on average 6 to 7% larger than all-electron PySCF's, by up to 0.6 eV, and some metals' were off by as large a share or more. A small shift whose initial- and final-state parts nearly cancel can be off by a larger one. A member with unlike atoms of an element gives the sort that its note names. Unless the quantity names an element, that atom can be of another element from one member to the next, as the one that binds comes first. Outside metals each face has its own zero, its vacuum level, so a change of binding energy between faces includes that of their potentials, and spectra wouldn't show it as it stands. Members can differ in their site and coverage, and their own records have the known errors."], "members": [{"member": "NF3", "note": "4f7/2 of surface Hf bonded to 4 O and F, and to 2 F of the species; its sort is unchecked against measurements", "r²SCAN": 0.39, "HSE06": 0.38, "PBEsol": 0.36}, {"member": "ClF3", "note": "4f7/2 of surface Hf bonded to 5 O and F, and to F of the species; its sort is unchecked against measurements", "r²SCAN": 0.62, "HSE06": 0.62, "PBEsol": 0.59}], "agreement": {"margin": 0.1, "all methods": {"on_each_member's_sign": {"agree": 2, "disagree": 0}, "on_each_pair's_order": {"agree": 1, "disagree": 0}}, "HSE06 against r²SCAN": {"on_each_member's_sign": {"agree": 2, "disagree": 0}, "on_each_pair's_order": {"agree": 1, "disagree": 0}, "mean_difference": -0.005, "mean_absolute_difference_as_percent_of_the_mean_size": 1.0, "mean_absolute_difference_in_changes_between_members_as_percent_of_their_mean_size": 4.3}, "PBEsol against r²SCAN": {"on_each_member's_sign": {"agree": 2, "disagree": 0}, "on_each_pair's_order": {"agree": 1, "disagree": 0}, "mean_difference": -0.03, "mean_absolute_difference_as_percent_of_the_mean_size": 5.9, "mean_absolute_difference_in_changes_between_members_as_percent_of_their_mean_size": 0.0}}}]}